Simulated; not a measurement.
{"formula": "SbSeI", "space_group": "Pnma", "property": "the band gap in LAK, TASK, mTASK or HLE17, semilocal stand-ins for a hybrid", "method": {"name": "a meta-GGA made for gaps, starting from the crystal as relaxed in r²SCAN+rVV10", "program": "VASP 6.6.1", "settings": {"functional": "TASK"}, "run_in": "TASK", "in_general": "Each meta-GGA is self-consistent on the ground state's structure and magnetic order, without spin–orbit coupling. In our tests against measured gaps, mean errors for s–p semiconductors and wide-gap insulators were: TASK +0.1 and −0.5 eV, mTASK +0.4 and +0.5, LAK −0.2 and −2.4, HLE17 −0.3 and −1.7, and r²SCAN −0.6 and −2.5. All were low for oxides with empty d shells, and TASK averaged −0.7 in oxides and fluorides. VASP gives the levels, and our own scripts find the band edges. Any check in GPAW calls Libxc through a wrapper of our own for LAK and HLE17, and makes some of its PAW files afresh."}, "values": {"band_gap_in_TASK_in_eV": 2.12, "excess_of_the_least_direct_gap_over_the_band_gap_in_TASK_in_eV": 0.05}, "structure": {"cell": {"a": 8.835, "b": 4.141, "c": 10.497}, "sites": [["Sb", "4c", 0.1154, 0.25, 0.1293], ["Se", "4c", 0.3357, 0.25, 0.4537], ["I", "4c", 0.015, 0.25, 0.6741]], "relaxed_in": "r²SCAN+rVV10", "starting_structure": "a measured one from the Crystallography Open Database"}, "notes_on_the_results": {"notes": ["Band gap in TASK, by VASP, on the structure that r²SCAN+rVV10 gave: 2.12 eV, indirect, from a point near k = (0, 0, 0.43) to a point near k = (0.38, 0, 0.42). At their nearest, the two edges' k-points lie 0.27 Å⁻¹ apart. The least direct gap is 2.17 eV, at a point near k = (0.27, 0, 0.34). Here k is in the reciprocal axes of the conventional cell.", "Band gap in r²SCAN+rVV10 itself, by our DFT code in the ground state: 1.62 eV, indirect, from a point near k = (0, 0, 0.43) to a point near k = (0.37, 0, 0.43)."]}, "run_times": {"this_calculation": ["VASP, TASK ground state and band-edge search (12 atoms, 36 k-points): 7.5 min on 16 vCPUs (AMD EPYC)."]}}